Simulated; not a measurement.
{"formula": "GaV2O6", "space_group": "P4_2nm", "property": "a calculation that gave no result", "of": {"calculation": "magnetocrystalline anisotropy", "settings": {"functional": "r2SCAN", "self-consistent": false}}, "method": {"name": "magnetocrystalline anisotropy, for the crystal as relaxed in r²SCAN+U (U = 1 eV on V)", "program": "dft"}, "notes": ["The remaining notes are on the crystal's structure and ground state.", "r²SCAN+U can choose the wrong magnetic order, or give one to a crystal that really has none.", "A U can give moments to a compound with one d electron that really has none, as it does the metal SrVO₃, and VO₂, whose ions really pair.", "With a U, an order of the d orbitals can distort a crystal far more than it really does."], "caution": "The crystal's structure or ground state is in some doubt; see the notes after the results.", "structure": {"cell": {"a": 4.475, "c": 8.791}, "sites": [["Ga", "2a", 0, 0, 0], ["V", "2a", 0, 0, 0.3309], ["V", "2a", 0, 0, 0.6581], ["O", "4c", 0.1935, 0.1935, 0.5122], ["O", "4c", 0.2034, 0.2034, 0.8328], ["O", "4c", 0.2041, 0.2041, 0.1724]], "relaxed_in": "r²SCAN+U (U = 1 eV on V)", "starting_structure": "a calculated one from the Alexandria database"}, "ground_state": {"method": "r²SCAN+U", "program": "dft", "energy_above_hull_meV_per_atom": 60, "magnetic_order": "antiferromagnetic", "kind_of_order_is_decided_in_this_method": false}, "notes_on_the_results": {"notes": ["The anisotropy is not settled, since the spins' response to spin–orbit coupling could not be solved in second variation. Self-consistent runs, which don't need that response, weren't made.", "The remaining notes are on the crystal's structure and ground state.", "The crystal's relaxation began in space group P4_2/mnm with 18 atoms in the primitive cell, and didn't keep that symmetry.", "The magnetic order is undecided, since the lowest states are too close to rank with confidence.", "The gap depends on the order: in r²SCAN+U and on the same k-points, another state, with a net moment of 1.0 μB per formula unit, has a gap that is 0.38 eV narrower."]}, "run_times": {"this_calculation": ["r²SCAN single point with force-theorem magnetic anisotropy, stopped by an error (36 atoms, 32 k-points, spin-polarised): 60 s on 16 vCPUs (AMD EPYC).", "r²SCAN single point (36 atoms, 32 k-points, spin-polarised): 61 s on 4 vCPUs (AMD EPYC).", "r²SCAN single point (36 atoms, 75 k-points, spin-polarised): 32 s on 16 vCPUs (AMD EPYC).", "pymatgen, Ewald sums of magnetic dipoles: 1 s on 4 vCPUs (Intel Xeon).", "Together these used 29 vCPU-minutes."]}}